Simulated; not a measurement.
{"formula": "Li2AgAsS4", "space_group": "I-42m", "property": "spin–orbit splittings at the band edges", "method": {"name": "r²SCAN with spin–orbit coupling", "program": "dft", "known_error": "In our tests on 11 semiconductors with no atom heavier than tellurium, r²SCAN's split-off energies were typically 5% under the measured ones (in Carrier and Wei, arXiv:cond-mat/0403409), while its gaps are usually too narrow, and its spin splittings have had only one test against measurement (Sakano et al., arXiv:1205.3005)."}, "notes": ["The bands, and so the gap, were made self-consistent with spin–orbit coupling, with no atom moved.", "Coordinates of k are in the reciprocal axes of the conventional cell.", "The remaining notes are on the crystal's structure and ground state.", "r²SCAN puts Cu's and Ag's filled d levels too high, so such a compound's gap is typically 0.6 to 1.1 eV too narrow, and can close."], "values": {"r²SCAN_gap_without_the_coupling_eV": 1.73, "r²SCAN_gap_with_the_coupling_eV": 1.72, "valence_top_at": "near k = (0.63, 0, 0)", "conduction_bottom_at": "zone-boundary point k = (0.5, 0.5, 0)", "valence_spin_splitting_meV": 15, "conduction_spin_splitting_meV": 0, "conduction_spin_splitting_coefficient_α_eV_Å": "under 0.05"}, "structure": {"cell": {"a": 5.655, "c": 10.421}, "sites": [["Li", "4d", 0, 0.5, 0.25], ["Ag", "2a", 0, 0, 0], ["As", "2b", 0, 0, 0.5], ["S", "8i", 0.2202, 0.2202, 0.3761]], "relaxed_in": "r²SCAN", "starting_structure": "a calculated one from the Alexandria database"}, "ground_state": {"method": "r²SCAN", "program": "dft", "energy_above_hull_meV_per_atom": 0, "magnetic_order": "none"}, "notes_on_the_results": {"notes": ["Without the coupling, neither edge is a threefold level that lies clear of the other bands, so no split-off energy is given.", "Spins at the valence edge: the band's two branches lie 15 meV apart. The edge is a valley away from the k-points at which time reversal makes them meet, so it has no linear coefficient.", "Spins at the conduction edge: the band's two branches lie within 1 meV of each other. Near the zone-boundary point k = (0.5, 0.5, 0) they have no splitting that is linear in k, or one with a coefficient under 0.05 eV Å. The fit gives about 0.019, which is too small to be resolved here."]}, "run_times": {"this_property": ["r²SCAN+SOC single point with band energies (8 atoms, 75 k-points, with a search for the band edges over many further k-points): 21 s on 16 vCPUs (Intel Xeon)."]}}